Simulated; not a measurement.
{"formula": "Rb3CeF6", "space_group": "Fm-3m", "property": "magnetic ordering temperature, exchange couplings and magnons", "method": {"name": "r²SCAN+U (U = 1 eV on Ce) fit to collinear orders' energies, with a classical Monte Carlo", "program": "The DFT code and UppASD 6.0.2", "known_error": "Our tests had too few crystals with such spins to give its error."}, "notes": ["These values belong to the calculated collinear order, which may well not be the real one, and another order would have others.", "The couplings are from the energies of collinear orders, with the relaxed crystal held. 8 runs were made, in cells of up to 40 atoms. The k-meshes have 12 to 36 points.", "The remaining notes are on the crystal's structure and ground state.", "A real form can lie above another if it is made at high pressure or temperature. DFT can also misrank two forms, as r²SCAN puts rutile above anatase, and hcp Co above bcc.", "In our tests on UO₂, CeO₂ and CeF₃, the gap in r²SCAN+U was about 1 to 3 eV too narrow (against the measured gaps in Chen and Kaltsoyannis, J. Phys. Chem. C 126, 11426, 2022; Lukens et al., Chemical Science, 2023; and Itoh et al., Journal of Luminescence, 2009).", "r²SCAN+U can choose the wrong magnetic order, or give one to a crystal that really has none."], "caution": "Some of these results are doubtful; see the notes after them.", "structure": {"cell": {"a": 9.819}, "sites": [["Rb", "4a", 0, 0, 0], ["Rb", "8c", 0.25, 0.25, 0.25], ["Ce", "4b", 0.5, 0.5, 0.5], ["F", "24e", 0.2679, 0, 0]], "relaxed_in": "r²SCAN+U (U = 1 eV on Ce)", "starting_structure": "a calculated one from the Materials Project"}, "values": {"curie_temperature_K": null}, "ground_state": {"method": "r²SCAN+U", "program": "dft", "energy_above_hull_meV_per_atom": 106, "magnetic_order": "ferromagnetic", "kind_of_order_is_decided_in_this_method": false}, "notes_on_the_results": {"notes": ["The fit is too poor for any of the figures below to be given as a value. Such a misfit comes from couplings of more than two spins, from orbitals that are filled differently in different orders, or from longer couplings than could be fitted.", "They are fitted to E = −Σ J e·e over pairs of unit vectors, so a positive J favours parallel spins. There is 1 coupling, out to 6.9 Å, which takes in those of longer bonds. The fit misses the energies by 0.00 meV per spin, where those energies span 0.00 meV per spin. The spins are Ce 1.0 μB, by the orders' net moments. Spin–orbit coupling is left out, and the functional describes the f moments of Ce badly, so what follows may be far from the truth.", "No coupling reaches 0.01 meV, so its spins are as good as free, and there are no values.", "The remaining notes are on the crystal's structure and ground state.", "Another structure of this formula, one from Alexandria in space group P2_1/c, lies 80 meV per atom below the crystal.", "The magnetic order is undecided, since the lowest states are too close to rank with confidence."]}, "run_times": {"this_property": ["r²SCAN+U single point, 4 runs (20 atoms, spin-polarised): from 25 s (25 k-points) to 52 s (36 k-points) on 4 vCPUs (AMD EPYC), summing to 2.6 min.", "r²SCAN+U single point, 4 runs (40 atoms, spin-polarised): from 33 s to 50 s (both of those: 16 k-points) on 16 vCPUs (AMD EPYC), summing to 2.7 min.", "Together these used 54 vCPU-minutes."]}}